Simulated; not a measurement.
{"property": "capture of carriers at a defect's level", "host": "Hf₀.₅Zr₀.₅O₂ in hafnia's polar orthorhombic form, with Hf and Zr in alternate (001) planes", "formula": "HfZrO4", "space_group": "Pc", "defect": "Ga on a site of Hf next to Ta on a site of Hf", "symbol": "Ga_Hf–Ta_Hf", "level": "(-1/-2)", "method": "Every value is calculated by DFT, and not measured, in our plane-wave PAW DFT code. Each is under its method's name: the screened hybrid HSE06; DD-r²SCAN, which is r²SCAN with a share of 1/ε∞ = 0.205 of unscreened exact exchange; the middle-range hybrid HISS; or plain r²SCAN, whose gap is too narrow. The cell has 144 sites, on r²SCAN's lattice, with one mean-value k-point and smooth cutoffs centred on 510 eV (HSE06 and HISS) and 540 eV (DD-r²SCAN and r²SCAN). Each charge's start came from a search of many sites, shapes and spins in r²SCAN and HSE06, on an earlier build. HSE06 relaxed those starts. To find two states that a downhill path joins, one charge's structure is then given the other charge and relaxed. Each method relaxed both states at those spins, and followed each along the line through the minima, with closed shells kept unpolarised. Lower electronic states were searched for at both minima's structures, and not at the other points. The points take a looser SCF tolerance than the default, which moved a test's energy by under 0.2 meV. Where the carrier leaves its orbital on the defect, the difference of the two curves is extended as a straight line. Levels have Kumagai and Oba's correction (Phys. Rev. B 89, 195205), and count from that method's own band edges. The ions beyond the cell are added, as a second vibration that a point charge displaces, to the relaxation energies, Huang–Rhys factors, light, barriers and cross-sections. Cross-sections follow Alkauskas, Yan and Van de Walle (Phys. Rev. B 90, 075202), on each method's anharmonic curves. All take HSE06's electron–phonon coupling with the bands within 26 meV of the edge, uncorrected for the cell's charge, and a point charge's Sommerfeld factor at HSE06's harmonic mean mass. That analysis is by our own code. There is no spin–orbit coupling, dispersion term, vibrational entropy or narrowing of the gap by vibrations.", "lab_check": {"result": "This kind missed most of the marks that were set before it was compared with measurements. Only its levels passed. The figures are HSE06's, mostly for Si, Ge and GaN, and no gate oxide or silicon nitride was checked.", "levels": "Passed in HSE06 and DD-r²SCAN, and missed in the other two. 55 of 57 were found, and missed by 0.13 eV on average (10% of the gap), and by up to 0.67. DD-r²SCAN's missed by 0.13, HISS's by 0.18 and r²SCAN's by 0.28. Differences within a host missed by 0.14 eV, which is 90% of their mean size, though those over 0.2 eV had the right sign in 93% of pairs. The only three in oxides (Ga₂O₃ and ZnO) were all about 0.4 eV too shallow (34 to 71% of their depth). HSE06's gaps of GaN and AlN are 8% too narrow, and the other hybrids' 5 to 16% too wide. Oxides' gaps may be further off.", "relaxation_energies": "Missed. 20 were too large by 0.17 eV on average (53% of the measured mean), as an offset and not a factor, and the other hybrids' were larger still. In GaN about 0.07 eV of that comes from how the measured ones are defined. Changes within a host were good to 28%, and those over 0.1 eV had the right sign in 96% of pairs. Ten phonon energies were 37% too low, largely as they leave out the ions beyond the cell.", "light": "Missed. All 16 energies were too low, by 0.45 eV on average (17%; DD-r²SCAN's missed by 12% and HISS's by 11%) and by up to 1.3 in ZnO, though changes over 0.2 eV within a host all had the right sign. Ten widths in GaN were within 11% on average, but their order was unreliable.", "cross_sections": "Missed badly. 30 of 44 got a value. The 16 that release under three times their relaxation energy were off by a median factor of 10, and by up to 10⁵. The other 14 were off by a median factor of about 6,000, and by up to 10¹⁰ or more, nearly all too low, as were all 7 at attractive centres.", "barriers": "Missed. The cross-sections' own had a value for only 11, which missed by 0.02 eV on average, or as much as their size. Of the 16 classical barriers on the curves, 8 were under 0.1 eV, and the rest were 0.12 to 2.3 eV. So a high barrier or a small cross-section here doesn't show that the real capture is slow."}, "known_error": "A random sample, of 69 levels of 25 defects, was repeated in HSE06 in a cell about twice as large, at one k-point. In gaps over 2 eV the levels moved by 0.3% of the gap on average, the relaxation energies by 1.5% of their mean and the barriers by 5% of theirs. In narrower gaps those were 1.3%, 7% and 27%, the last mostly in a few cases. Cross-sections typically moved under twofold, but at worst by over 10⁵ (in Ge). By the later, fuller set of those repeats, about one in nine distances between the minima, and one in seven Huang–Rhys factors, moved by 10% or more. Searching 26 crossings in all coordinates changed their barriers by about 20% of their mean, and lowered 5 by over 0.1 eV. In a small cell, VASP's HSE06 repeated 172 sums of the two relaxation energies to 0.3% of their mean in the wider gaps, and to 0.5% in the narrower. In one more it ended in another electronic state, and was 55% higher. A barrier that rests on an extended curve is rough. Searching 61 defects again, with three times the random moves, found a lower state at 7 of their 183 stable charges (4%).", "definitions": "Q is the mass-weighted distance along the straight line from the higher charge's minimum (x = 0) to the lower's (x = 1). A charge's relaxation energy is its energy at the other's structure above its own minimum. Its phonon energy is from the cell's curvature along Q about that minimum, and its Huang–Rhys factor counts the phonons in its relaxation. A barrier on the curves is the least classical energy at which the two states meet, with the carrier at its band's edge. Tunnelling or a crossing off the line can make a real activation energy far lower, and a repulsive centre's field adds to it. Marcus's is (released − λ)²/4λ, for the mean relaxation energy λ, where the two are within twofold. A capture is inverted if it releases more than the final charge's relaxation energy. Light's energies are vertical ones, between the level and that band's edge. They're given where they lie in the gap and both charges keep the carrier on the defect, and don't show that it glows. A width is at half height, for a Gaussian. It takes one vibration along the line for all those in the cell, and so is narrower than they would give wherever soft and stiff ones both take part. A cross-section is for direct capture by many phonons alone, into one final structure, and is the coefficient over √(3kT/m), with the density-of-states mass. It leaves out capture through excited or hydrogen-like states, other vibrations, Auger capture and light, so a real one can be far larger. The carrier is taken to be in its band, though many oxides trap holes by themselves. A host's atom between the sites, with an empty site beside it, has sometimes just swung aside by about 1 Å, with its bonds whole. A small v is a vacancy.", "notes_with_values_in_HSE06_unless_they_name_another_method": ["In this host HSE06 traps a hole with no defect, about 0.35 eV from its band's edge. So a defect binds one only by as much as its level is deeper than that.", "Some of these results are doubtful; see the notes after them."], "band_gap_eV": {"HSE06": 5.62, "DD-r²SCAN": 6.33, "HISS": 6.49, "r²SCAN": 4.47}, "level_above_valence_band_eV": {"HSE06": 4.81, "DD-r²SCAN": 5.28, "HISS": 5.58, "r²SCAN": 4.21}, "distance_between_the_minima_u½Å": {"HSE06": 4.74, "DD-r²SCAN": 4.75, "HISS": 4.77, "r²SCAN": 6.23}, "longest_move_of_an_atom_Å": {"HSE06": 0.36, "DD-r²SCAN": 0.35, "HISS": 0.36, "r²SCAN": 0.85}, "part_of_each_relaxation_energy_from_ions_beyond_the_cell_eV": 0.29, "states": [{"charge": -1, "net_spin_μB": 1, "structure_in_HSE06": "One Ga lies on a 7-fold site of Hf, with 5 O at 1.94 to 2.45 Å. One Ta lies on a 7-fold site of Hf, with 7 O at 1.97 to 2.20 Å. Those two atoms are 3.69 Å apart.", "relaxation_energy_eV": {"HSE06": 1.51, "DD-r²SCAN": 1.54, "HISS": 1.67, "r²SCAN": 1.5}, "phonon_energy_meV": {"HSE06": 21, "DD-r²SCAN": 22, "HISS": 24, "r²SCAN": 31}, "Huang_Rhys_factor": {"HSE06": 60.0, "DD-r²SCAN": 61.0, "HISS": 62.0, "r²SCAN": 43.0}}, {"charge": -2, "net_spin_μB": 0, "structure_in_HSE06": "One Ga lies on a 7-fold site of Hf, with 5 O at 1.98 to 2.52 Å. One Ta lies on a 7-fold site of Hf, with 7 O at 1.89 to 2.17 Å. Those two atoms are 3.67 Å apart.", "relaxation_energy_eV": {"HSE06": 1.01, "DD-r²SCAN": 1.07, "HISS": 1.16, "r²SCAN": 0.92}, "phonon_energy_meV": {"HSE06": 20, "DD-r²SCAN": 21, "HISS": 22, "r²SCAN": 26}, "Huang_Rhys_factor": {"HSE06": 39.0, "DD-r²SCAN": 41.0, "HISS": 44.0, "r²SCAN": 27.0}}], "electron_capture": {"reaction": "Ga_Hf–Ta_Hf(-1) + e⁻ → Ga_Hf–Ta_Hf(-2)", "centre": "repulsive", "energy_released_eV": {"HSE06": 0.81, "DD-r²SCAN": 1.05, "HISS": 0.92, "r²SCAN": 0.26}, "barrier_rests_on_an_extended_curve_in": "r²SCAN", "barrier_on_the_curves_eV": {"HSE06": 0.02, "DD-r²SCAN": 0.0, "HISS": 0.02}, "Marcus's_barrier_eV": {"HSE06": 0.04, "DD-r²SCAN": 0.01, "HISS": 0.04, "r²SCAN": 0.19}, "absorbed_light_that_frees_the_carrier_eV": {"HSE06": 2.32, "DD-r²SCAN": 2.59, "HISS": 2.59, "r²SCAN": 1.76}, "direct_multiphonon_cross_section_at_300_K_cm²": {"HSE06": 8e-17, "DD-r²SCAN": 1.4e-16, "HISS": 6.5e-17}, "its_range_among_the_hybrids_in_decades": 0.3, "in_HSE06": {"coupling_eV_per_u½Å": 0.011, "coupling_taken_at": "Ga_Hf–Ta_Hf(-2)", "Sommerfeld_factor_at_300_K": 0.015, "coefficient_at_300_K_cm³_per_s": 7e-10, "cross_section_cm²": {"150 K": 2.6e-17, "450 K": 1.3e-16}, "its_activation_energy_near_300_K_eV": 0.03}}, "hole_capture": {"reaction": "Ga_Hf–Ta_Hf(-2) + h⁺ → Ga_Hf–Ta_Hf(-1)", "centre": "attractive", "energy_released_eV": {"HSE06": 4.81, "DD-r²SCAN": 5.28, "HISS": 5.58, "r²SCAN": 4.21}, "barrier_on_the_curves_eV": {"DD-r²SCAN": "over 2.5", "HISS": "over 2.5"}, "Marcus's_barrier_eV": {"HSE06": "over 2.5", "DD-r²SCAN": "over 2.5", "HISS": "over 2.5", "r²SCAN": 1.86}, "emitted_light_eV": {"HSE06": 3.3, "DD-r²SCAN": 3.74, "HISS": 3.91, "r²SCAN": 2.71}, "its_width_at_0_K_eV": {"HSE06": 0.53, "DD-r²SCAN": 0.54, "HISS": 0.56, "r²SCAN": 0.49}, "doubts_on_the_cross_section": "In HSE06 the capture releases over three times its relaxation energy, where one vibration gives far too little, and other routes usually take over. An attractive centre often captures much faster through its hydrogen-like states.", "direct_multiphonon_cross_section_at_300_K_cm²": {"HSE06": "under 1e-24", "DD-r²SCAN": "under 1e-24", "HISS": "under 1e-24"}, "in_HSE06": {"coupling_eV_per_u½Å": 0.014, "coupling_taken_at": "Ga_Hf–Ta_Hf(-1)", "Sommerfeld_factor_at_300_K": 18.0}}, "agreement_between_methods": {"the_level_lies": {"in the gap's upper half": "HSE06, DD-r²SCAN, HISS and r²SCAN"}, "the_lower_barrier_on_the_curves_is": {"the electron's": "HSE06, DD-r²SCAN, HISS and r²SCAN"}, "the_electron's_capture_is": {"not inverted": "HSE06, DD-r²SCAN, HISS and r²SCAN"}, "the_hole's_capture_is": {"inverted": "HSE06, DD-r²SCAN, HISS and r²SCAN"}, "range_of_λ_among_the_hybrids_as_percent_of_its_mean": 12}, "atoms_in_HSE06": {"orbital_that_takes_the_carrier": "By Löwdin's projections at x = 0.5 and one k-point, which can make like atoms differ, it has 45% on Ga1 (mostly s), 9% on Ta1 (mostly d) and 7% on Zr2 (mostly d), and 3% on the half of the atoms that is furthest from the defect.", "bonds_and_near_distances_that_change_most_Å_from_-1_to_-2": ["O2–Ga1 1.973 → 2.258", "O11–Ga1 2.208 → 2.366", "Zr2–O14 2.204 → 2.287", "O3–Ta1 1.974 → 1.893", "Zr2–O13 2.069 → 2.145", "O15–Zr1 2.259 → 2.326"], "columns": "atom | place at x = 0, in Å from the defect's middle | move to x = 1, in Å | moments at x = 0 and 1, in μB | Bader charges likewise", "nearest_atoms": ["Ga1 | -1.32 1.29 0.08 | 0.00 -0.15 -0.33 | 0.41 0.00 | 1.54 1.03", "Ta1 | 1.32 -1.29 -0.08 | 0.07 -0.04 0.02 | 0.10 0.00 | 3.06 3.04", "O1 | -2.22 2.79 -0.75 | -0.01 0.03 -0.04 | 0.05 0.00 | -1.35 -1.36", "O2 | -0.78 2.03 1.82 | 0.00 -0.03 -0.06 | 0.03 0.00 | -1.36 -1.34", "O3 | 0.02 -0.62 -1.41 | 0.25 -0.22 -0.10 | 0.02 0.00 | -1.33 -1.31", "O4 | 0.52 -3.01 -0.63 | 0.05 -0.09 0.10 | 0.00 0.00 | -1.34 -1.35", "O5 | 0.05 -0.42 1.18 | 0.01 -0.05 -0.04 | 0.01 0.00 | -1.32 -1.32", "O6 | 3.03 -2.29 -0.75 | 0.03 -0.01 -0.01 | 0.00 0.00 | -1.37 -1.37", "O7 | 2.41 0.05 -1.27 | 0.09 0.04 0.00 | 0.01 0.00 | -1.36 -1.37", "O8 | 0.45 2.06 -0.81 | 0.10 0.02 -0.01 | 0.05 0.00 | -1.36 -1.36", "O9 | 1.85 -2.33 1.70 | 0.03 -0.01 0.04 | 0.01 0.00 | -1.35 -1.36", "O10 | 2.58 0.00 1.18 | 0.01 -0.01 0.00 | 0.00 0.00 | -1.37 -1.37", "O11 | -2.75 0.05 1.22 | -0.06 -0.03 0.00 | 0.05 0.00 | -1.36 -1.35", "O12 | -3.06 -0.12 -1.44 | -0.21 -0.14 -0.06 | 0.04 0.00 | -1.35 -1.34", "Zr1 | -1.66 3.73 2.51 | 0.01 -0.06 -0.03 | 0.01 0.00 | 2.73 2.72", "Zr2 | -1.64 -1.29 -2.53 | 0.01 0.09 0.12 | 0.02 0.00 | 2.75 2.66", "O13 | -0.77 -3.00 -3.28 | 0.01 0.03 0.04 | 0.00 0.00 | -1.38 -1.38", "O14 | -3.38 -2.36 -3.36 | 0.03 -0.01 0.00 | 0.00 0.00 | -1.37 -1.36", "O15 | -2.92 5.10 3.79 | -0.01 0.00 0.00 | 0.00 0.00 | -1.39 -1.39"]}, "curves_in_HSE06": {"columns": "x | Q in u½Å | the cell's energy in eV above its own minimum, of Ga_Hf–Ta_Hf(-1) | of Ga_Hf–Ta_Hf(-2). Brackets mark a point that the curve leaves out, as one charge's electrons are changing their state there or before it, and a dash one that wasn't obtained.", "points": ["-1.28 | -6.08 | 2.666 | –", "-1.01 | -4.77 | 1.466 | –", "-0.68 | -3.25 | 0.620 | (1.719)", "-0.34 | -1.61 | 0.146 | 1.141", "0.00 | 0.00 | 0.000 | 0.727", "0.25 | 1.19 | 0.076 | 0.461", "0.50 | 2.37 | 0.303 | 0.231", "0.75 | 3.56 | 0.682 | 0.064", "1.00 | 4.74 | 1.220 | 0.000", "1.38 | 6.53 | 2.357 | 0.183", "1.67 | 7.93 | 3.525 | 0.626", "1.98 | 9.37 | 4.999 | 1.423", "2.28 | 10.82 | (6.734) | 2.623"]}, "host_crystal": {"primitive_cell_Å": ["0.0000 5.0511 0.0000", "-0.0077 0.0000 5.0781", "5.2654 0.0000 -0.0080"], "supercell_matrix": [[-2, 1, -1], [1, -2, -1], [-1, -2, 1]], "nearest_image_Å": 12.5, "means_over_directions_in_r²SCAN": {"optical_permittivity": 4.88, "static_permittivity": 23.6, "mean_longitudinal_optical_phonon_meV": 83}, "masses_of_one_band_and_valley_in_HSE06": {"electron": {"density_of_states": 1.8, "harmonic_mean": 1.8}, "hole": {"density_of_states": 2.5, "harmonic_mean": 1.7}}}, "notes_on_the_results": {"notes_with_values_in_HSE06_unless_they_name_another_method": ["This Ga_Hf–Ta_Hf(-1) lies 0.33 eV above the lowest that was found at that charge, and so is metastable. The level between the two charges' lowest states is at 5.13 eV from the valence band's edge.", "At the other charge's structure Ga_Hf–Ta_Hf(-2) has a lower electronic state than the one whose values are given: by 0.07 eV in HSE06 (net spin 0 μB), 0.16 eV in DD-r²SCAN (net spin 0 μB), 0.21 eV in HISS (net spin 0 μB) and 0.22 eV in r²SCAN (net spin 2 μB).", "In r²SCAN an atom ended over 0.25 Å from its start, so the values are for another structure than HSE06's.", "In r²SCAN the relaxation energy of Ga_Hf–Ta_Hf(-2) is from a calculated point that the curves leave out, where the carrier has partly spread. The extended curve passes above it, at 1.06 eV, since the spreading lowers that point and the extension can overshoot, so the electron's barrier is rough.", "In r²SCAN an atom moves by over 0.6 Å, so one straight vibration describes the change only roughly."]}, "run_times": ["HSE06 relaxation and search for lower electronic states in our DFT code, 4 runs (144 atoms): 37 to 55 s each on one H100.", "HSE06 in our DFT code: both charges' relaxations, the points of both curves, and the searches for lower electronic states (144 atoms): 275 s on one H100.", "HSE06 relaxation of the perfect supercell, and band edges in the primitive cell, in our DFT code (144 atoms): 24 s on one H200.", "HSE06 electron–phonon couplings with the band edges in our DFT code (144 atoms): 157 s on one H100.", "DD-r²SCAN in our DFT code: both charges' relaxations, the points of both curves, and the searches for lower electronic states (144 atoms): 362 s on one H100.", "DD-r²SCAN relaxation of the perfect supercell, and band edges in the primitive cell, in our DFT code (144 atoms): 24 s on one H200.", "HISS in our DFT code: both charges' relaxations, the points of both curves, and the searches for lower electronic states (144 atoms): 344 s on one H100.", "HISS relaxation of the perfect supercell, and band edges in the primitive cell, in our DFT code (144 atoms): 34 s on one H200.", "r²SCAN in our DFT code: both charges' relaxations, the points of both curves, and the searches for lower electronic states (144 atoms): 2,491 s on 32 vCPUs (AMD EPYC 9755).", "r²SCAN relaxation of the perfect supercell, and band edges in the primitive cell, in our DFT code (144 atoms): 17 s on 32 vCPUs (AMD EPYC)."]}